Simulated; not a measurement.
{"formula": "SrAg2SnS4", "space_group": "I222", "property": "Mössbauer parameters", "of": {"nucleus": "119Sn"}, "method": {"name": "r²SCAN", "program": "dft", "known_error": "In our tests its isomer shifts missed 27 measured ones by 0.12 mm/s on average, and its splittings were typically a quarter off, and too large for tin(II)."}, "notes": ["The parameters are for atoms at rest. Velocities are for the γ ray of 23.87 keV. The splitting has the sign of eQVzz, for the excited level's tabulated quadrupole moment Q of −132 mb (Stone, IAEA, INDC(NDS)-0833, 2021).", "The isomer shift is against CaSnO₃ or SnO₂, from the density at the nucleus by a straight line that is fitted to the measured shifts of 27 sites. How well it ranks similar crystals hasn't been tested.", "Spin–orbit coupling is left out, which can move the gradients at and beside Sn. In our tests it moved some heavy elements' by next to nothing, and Bi's in Bi₂Se₃ by over half.", "The remaining notes are on the crystal's structure and ground state.", "r²SCAN puts Cu's and Ag's filled d levels too high, so such a compound's gap is typically 0.6 to 1.1 eV too narrow, and can close."], "structure": {"cell": {"a": 6.9, "b": 7.125, "c": 7.824}, "sites": [["Ag", "4i", 0, 0, 0.3083], ["Sr", "2b", 0.5, 0, 0], ["Sn", "2d", 0, 0.5, 0], ["S", "8k", 0.202, 0.306, 0.8227]], "relaxed_in": "r²SCAN", "starting_structure": "a calculated one, made by putting other elements into a structure from the Materials Project or the Crystallography Open Database and relaxing it with the learned potential PET-OMat"}, "values": {"sites": {"Sn": {"isomer_shift_mm_per_s": 1.36, "quadrupole_splitting_mm_per_s": -0.05, "Vzz_1e21_V_per_m2": 0.56, "asymmetry": 0.1, "Vzz_axis": "along c"}}}, "ground_state": {"method": "r²SCAN", "program": "dft", "energy_above_hull_meV_per_atom": 0, "magnetic_order": "none"}, "notes_on_the_results": {"notes": ["By Löwdin's projections, Sn's valence shell holds 1.15 s and 1.99 p electrons, of which the p orbital along the axis of Vzz holds 0.66 electrons, and the two across it 0.66 each on average. These counts move charge from anions to cations, so they compare only between sites with like neighbours, and to about 0.03 electron. In our tests an imbalance of under 0.2 electron followed the gradient poorly. In a few test crystals an s electron was worth about +3.6 mm/s of shift, and a p electron −0.4."]}, "run_times": {"this_property": ["r²SCAN single point with electric field gradients (8 atoms, 192 k-points): 12 s on 4 vCPUs (AMD EPYC).", "r²SCAN single point (8 atoms, 192 k-points): 14 s on 4 vCPUs (AMD EPYC).", "Together these used 1.7 vCPU-minutes."]}}